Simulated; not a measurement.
{"formula": "Al2MoO6", "space_group": "P4_2/mnm", "property": "surface energy and band edges", "of": {"face": "(1 0 1)", "termination": "O, with Al at 0.11 Å, O at 0.23 Å, O at 1.32 Å and Mo at 1.45 Å beneath it as cut"}, "method": {"name": "r²SCAN on a slab, with HSE06 for the band edges that are marked so", "program": "dft", "known_error": "In our tests on ten faces, ionisation energies were on average 0.4 eV off in HSE06 and 0.8 in r²SCAN, and up to 1.1 and 1.7 too low (MgO), and seven faces' affinities 0.3 and 0.4 eV off on average, and up to 0.9 and 1.2; the surface energy is untested."}, "notes": ["The cut breaks 18.4 Al–O (1.87 to 1.92 Å) bonds per nm², for the two new faces together.", "The slab is bare and stoichiometric. A learned potential (PET-OMat) chose its cut and starting positions, from which r²SCAN relaxed it, with its middle held. A reconstruction may have been missed.", "The remaining notes are on the crystal's structure and ground state.", "The gap in r²SCAN is typically 20 to 30% too narrow, by our tests."], "structure": {"cell": {"a": 4.487, "c": 8.572}, "sites": [["Al", "4e", 0, 0, 0.336], ["Mo", "2a", 0, 0, 0], ["O", "4f", 0.305, 0.305, 0], ["O", "8j", 0.3019, 0.3019, 0.3338]], "relaxed_in": "r²SCAN", "starting_structure": "a calculated one from the Alexandria database", "slab": {"atoms": 90, "thickness_A": 19.9, "surface_cell": {"a": 4.49, "b": 9.67, "gamma": 90.0}}}, "values": {"surface_energy_J_per_m2": 1.12, "ionisation_energy_eV": 6.89, "electron_affinity_eV": 5.67, "ionisation_energy_hse06_eV": 7.6, "electron_affinity_hse06_eV": 5.39, "gap_at_face_eV": 1.22, "tensile_surface_stress_averaged_over_directions_N_per_m": -2.5, "outer_atoms_move_out_from_slab_middle_A": {"O": 0.02}}, "ground_state": {"method": "r²SCAN", "program": "dft", "energy_above_hull_meV_per_atom": 60, "magnetic_order": "none"}, "run_times": {"this_property": ["The learned potential PET-OMat, first guess at the structure, which DFT may not use (18 atoms): 12 s on 4 vCPUs (Intel Xeon).", "The learned potential PET-OMat, screening and relaxations of candidate slabs, 3 runs (at most 128 atoms): from 2.6 min (1 face) to 6.9 min (13 faces) on 16 vCPUs, summing to 13 min.", "r²SCAN relaxation in a fixed cell (72 atoms, 6 k-points, cell with vacuum, 7 steps): 30 s on 16 vCPUs (AMD EPYC).", "r²SCAN single point, 2 runs: 6 s (18 atoms, 96 k-points) and 4.3 min (72 atoms, 12 k-points, cell with vacuum) on 4 vCPUs.", "r²SCAN relaxation in a fixed cell, 6 runs (cell with vacuum): from 20 s (54 atoms, 8 k-points, 5 steps) to 49 s (90 atoms, 15 k-points, 8 steps) on 16 vCPUs (AMD EPYC), summing to 3.4 min.", "r²SCAN single point, 6 runs (cell with vacuum): from 15 s (54 atoms, 15 k-points) to 51 s (90 atoms, 28 k-points) on 16 vCPUs (AMD EPYC), summing to 3.0 min.", "r²SCAN single point, 6 runs: from 10 s (18 atoms, 90 k-points) to 38 s (72 atoms, 4 k-points, cell with vacuum) on 4 vCPUs (AMD EPYC), summing to 2.3 min.", "r²SCAN single point with band energies, 3 runs (cell with vacuum): from 37 s (90 atoms, 15 k-points, bands at 21 k-points) to 79 s (90 atoms, 28 k-points, bands at 26 k-points) on 16 vCPUs (AMD EPYC), summing to 2.9 min.", "r²SCAN single point with band energies, 2 runs (18 atoms, bands at 1 k-point): 7 s (75 k-points) and 9 s (108 k-points) on 4 vCPUs (AMD EPYC).", "HSE06 single point, 4 runs: from 9 s (18 atoms, 108 k-points) to 99 s (54 atoms, 8 k-points, cell with vacuum) on 16 vCPUs (AMD EPYC), summing to 3.7 min.", "Together these used 7.4 vCPU-hours.", "These runs were for 4 cuts of its faces together."]}}